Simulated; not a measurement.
{"formula": "Cu3TaTe4", "space_group": "P-43m", "property": "surface energy and band edges", "of": {"face": "(1 0 0)", "termination": "half a plane of Cu, with 2 Te at 1.42 Å beneath it as cut"}, "method": {"name": "r²SCAN+rVV10 on a slab, with HSE06 for the band edges that are marked so", "program": "dft", "known_error": "In our tests on ten faces, ionisation energies were on average 0.4 eV off in HSE06 and 0.8 in r²SCAN, and up to 1.1 and 1.7 too low (MgO), and seven faces' affinities 0.3 and 0.4 eV off on average, and up to 0.9 and 1.2; the surface energy is untested."}, "notes": ["The cut leaves half of one plane on each side, and a face that ends in a whole plane can have very different values.", "The cut breaks 5.7 Cu–Te (2.59 Å) bonds per nm², besides 2.9 Cu–Ta (2.95 Å) contacts, for the two new faces together.", "The slab is bare and stoichiometric. A learned potential (PET-OMat) chose its cut and starting positions, from which r²SCAN+rVV10 relaxed it, with its middle held. A reconstruction may have been missed.", "The values leave out spin–orbit coupling.", "The remaining notes are on the crystal's structure and ground state.", "r²SCAN+rVV10 puts Cu's and Ag's filled d levels too high, so such a compound's gap is typically 0.6 to 1.1 eV too narrow, and can close."], "caution": "Some of these results are doubtful; see the notes after them.", "values": {"surface_energy_J_per_m2": 0.55, "ionisation_energy_eV": 4.52, "electron_affinity_eV": 3.27, "ionisation_energy_hse06_eV": 4.76, "electron_affinity_hse06_eV": 3.03, "gap_at_face_eV": 1.25, "tensile_surface_stress_averaged_over_directions_N_per_m": 0.0, "outer_atoms_move_out_from_slab_middle_A": {"Cu": -0.38}}, "structure": {"cell": {"a": 5.903}, "sites": [["Cu", "3c", 0, 0.5, 0.5], ["Ta", "1b", 0.5, 0.5, 0.5], ["Te", "4e", 0.2409, 0.2409, 0.2409]], "relaxed_in": "r²SCAN+rVV10", "starting_structure": "a calculated one from the Materials Project", "slab": {"atoms": 64, "thickness_A": 23.6, "surface_cell": {"a": 8.35, "b": 8.35, "gamma": 90.0}}}, "ground_state": {"method": "r²SCAN+rVV10", "program": "dft", "energy_above_hull_meV_per_atom": 0, "magnetic_order": "none"}, "notes_on_the_results": {"notes": ["Another cut of this face, which the learned potential puts about as low or lower, wasn't calculated to the end or failed a check."]}, "run_times": {"this_property": ["The learned potential PET-OMat, first guess at the structure, which DFT may not use (8 atoms): 17 s on 4 vCPUs (Intel Xeon).", "The learned potential PET-OMat, screening and relaxations of candidate slabs, 3 runs (at most 128 atoms): from 42 s (1 face) to 3.3 min (8 faces) on 16 vCPUs, summing to 4.8 min.", "r²SCAN+rVV10 single point, 9 runs (cell with vacuum): from 17 s (32 atoms, 16 k-points) to 1.7 min (48 atoms, 49 k-points) on 16 vCPUs (AMD EPYC), summing to 7.9 min.", "r²SCAN+rVV10 single point, 10 runs: from 6 s (8 atoms, 72 k-points) to 1.9 min (8 atoms, 980 k-points) on 4 vCPUs, summing to 7.5 min.", "r²SCAN+rVV10 relaxation in a fixed cell, 7 runs (cell with vacuum): from 18 s (32 atoms, 4 k-points, 5 steps) to 93 s (48 atoms, 25 k-points, 4 steps) on 16 vCPUs (AMD EPYC), summing to 4.9 min.", "r²SCAN+rVV10 single point with band energies, 3 runs (cell with vacuum): from 75 s (64 atoms, 9 k-points, bands at 10 k-points) to 2.3 min (40 atoms, 12 k-points, bands at 29 k-points) on 16 vCPUs (AMD EPYC), summing to 5.5 min.", "r²SCAN+rVV10 single point with band energies, 2 runs (8 atoms, bands at 1 k-point): 8 s (32 k-points) and 9 s (5×5×5 k-mesh) on 4 vCPUs (AMD EPYC).", "HSE06 single point with band energies (8 atoms, 5×5×5 k-mesh, bands at 6 k-points): 42 s on 16 vCPUs (Intel Xeon).", "HSE06 single point, 3 runs (cell with vacuum): from 17 min (24 atoms, 6 k-points) to 64 min (48 atoms, 4 k-points) on 16 vCPUs (AMD EPYC), summing to 1.9 h.", "Together these used 36 vCPU-hours.", "These runs were for 4 cuts of its faces together."]}}